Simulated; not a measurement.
{"formula": "CH4LiN3", "space_group": "P2_1/c", "property": "refractive index and optical absorption", "method": {"name": "r²SCAN+rVV10 by independent particles, moved to HSE06's gap, without excitons, local fields, phonons or spin–orbit coupling", "program": "dft", "known_error": "In our tests on 54 crystals with direct gaps over 1.2 eV, it missed the refractive index measured below the gap by 3% on average, while Abbe numbers were about a quarter too high, and absorption near the edge was often only half the measured."}, "notes": ["Local fields would lower the index and the absorption most for light polarised perpendicular to its layers. In our tests on four layered semiconductors, that index less the one within the layers was 0.2 to 0.6 too high, so a large birefringence may be half the real one, and a small one many times too small or of the wrong sign.", "The remaining notes are on the crystal's structure and ground state.", "The gap in r²SCAN+rVV10 is typically 20 to 30% too narrow, by our tests."], "structure": {"cell": {"a": 7.145, "b": 4.473, "c": 8.98, "beta": 102.9}, "sites": [["Li", "4e", 0.1498, 0.1202, 0.4806], ["C", "4e", 0.2502, 0.6297, 0.699], ["N", "4e", 0.1184, 0.6593, 0.1554], ["N", "4e", 0.3136, 0.0131, 0.0803], ["N", "4e", 0.3194, 0.5487, 0.8437], ["H", "4e", 0.0889, 0.565, 0.251], ["H", "4e", 0.3163, 0.631, 0.4912], ["H", "4e", 0.4244, 0.1075, 0.3493], ["H", "4e", 0.4389, 0.1284, 0.1151]], "relaxed_in": "r²SCAN+rVV10", "starting_structure": "a measured one from the Crystallography Open Database"}, "values": {"refractive_index_at_long_wavelengths": 1.7, "electronic_permittivity": 2.88, "refractive_index_at_589_nm": 1.72, "refractive_index_at_589_nm_by_polarisation": {"at 16° from a": 1.67, "along b": 1.7, "at 29° from c": 1.79}, "birefringence_at_long_wavelengths": 0.109, "birefringence_at_589_nm": 0.12, "abbe_number": 42, "onset_of_direct_absorption_at_1_per_μm_eV": 6.06, "onset_above_band_gap_eV": 0.25, "onset_of_direct_absorption_at_10_per_μm_eV": 6.45, "direct_absorption_at_589_nm_per_μm": 0, "efficiency_of_an_ideal_solar_cell_0.5_μm_thick_by_direct_absorption_percent": 0.0}, "ground_state": {"method": "r²SCAN+rVV10", "program": "dft", "energy_above_hull_meV_per_atom": 10, "magnetic_order": "none"}, "notes_on_the_results": {"notes": ["Every transition is moved up by 1.04 eV, which makes the least direct gap 5.94 eV, as in HSE06. The band gap in HSE06 is 5.82 eV, and without phonons nothing is absorbed between the two.", "The transition across r²SCAN+rVV10's least direct gap, at Γ, is forbidden or nearly so: its Kane energy 2|p|²/m is under 0.01 eV. The first transition at that point whose mean Kane energy is 1 eV or more lies 0.62 eV higher.", "Some polarisation reaches 1 per μm at 6.02 eV, and at 6.36 eV all of them do, a spread of 0.34 eV. The first polarisation lies at 46° from c and the last along b, 90° apart.", "Up to 13 eV, the mean ε₂, smoothed, has peaks of 5.7 at 6.9 eV, 3.3 at 8.0 eV and 2.5 at 11.3 eV.", "The onsets share the error of HSE06's gap. In our tests on crystals other than halides to which it gave 4 to 6 eV, HSE06 missed 14 measured band gaps by 0.4 eV on average, nearly always too narrow, and 28 edges of absorption by as much, either way."]}, "run_times": {"this_property": ["HSE06 single point with band energies (36 atoms, 30 k-points, bands at 7 k-points): 29 s on 16 vCPUs (AMD EPYC).", "r²SCAN+rVV10 single point with independent-particle optics, 2 runs (36 atoms, 72 k-points): 10 s (1 k-point for the optics, 54 empty bands) and 2.0 min (77 empty bands) on 16 vCPUs (AMD EPYC).", "Together these used 43 vCPU-minutes."]}}